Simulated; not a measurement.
{"formula": "Cr2NiPd6", "space_group": "Fmmm", "property": "electric field gradients and quadrupole couplings", "method": {"name": "r²SCAN", "program": "our DFT code", "known_error": "In our tests on 74 crystals, none a known magnet or with a U, 83 quadrupole couplings lay typically 10% from the measured ones, but small ones can be far off, and in four salts with nearly degenerate d orbitals Fe's Mössbauer splittings were mostly 1.6 to 3 times too large."}, "notes": ["The gradients are for atoms at rest. Vzz is the tensor's principal value of largest size. A coupling is the size of eQVzz/h, for the isotope's tabulated quadrupole moment Q (Stone, IAEA, INDC(NDS)-0833, 2021). A site's number counts its element's sites in the structure's order.", "The gradient at Ni is less sure than the known error says. In our repeats of gradients over 0.3 × 10²¹ V/m² that passed our other checks, our DFT code's and VASP's sizes differed by over a quarter at 17 of 48 sites of Ni and 12 of 44 of Ir, against 4% of all others.", "The gradients are those of the magnetic state, whose order, uneven filling of the orbitals or slight distortion can give a site a gradient or an asymmetry that the structure's symmetry forbids. Where it makes a site's atoms differ, the largest is given. An NQR line leaves out the hyperfine field of that order, which would split it.", "The remaining notes are on the crystal's structure and ground state.", "r²SCAN puts the magnetic metals Cr, Fe and Co too low in energy beside many of their compounds, so one that has been made can seem unstable, most of all where that element is among its competing phases.", "r²SCAN can give a metal moments that are too large, or that the real one lacks, and can choose the wrong order."], "caution": "Some of these results are doubtful; see the notes after them.", "values": {"sites": {"Cr": {"Vzz_1e21_V_per_m2": 1.87, "asymmetry": 0.16, "Vzz_axis": "along b", "isotope": "53Cr", "quadrupole_coupling_size_MHz": 6.8, "highest_NQR_line_MHz": 3.41}, "Ni": {"Vzz_1e21_V_per_m2": -5.87, "asymmetry": 0.55, "isotope": "61Ni", "quadrupole_coupling_size_MHz": 23.0, "highest_NQR_line_MHz": 12.1}, "Pd1": {"Vzz_1e21_V_per_m2": -2.74, "asymmetry": 0.02, "isotope": "105Pd", "quadrupole_coupling_size_MHz": 43.8, "highest_NQR_line_MHz": 13.1}, "Pd2": {"Vzz_1e21_V_per_m2": 2.87, "asymmetry": 0.68, "isotope": "105Pd", "quadrupole_coupling_size_MHz": 45.8, "highest_NQR_line_MHz": 12.8}}}, "structure": {"cell": {"a": 3.879, "b": 11.299, "c": 11.669}, "sites": [["Cr", "8i", 0, 0, 0.3358], ["Ni", "4a", 0, 0, 0], ["Pd", "8h", 0, 0.3412, 0], ["Pd", "16m", 0, 0.1592, 0.1661]], "relaxed_in": "r²SCAN", "starting_structure": "a calculated one from the Alexandria database"}, "ground_state": {"method": "r²SCAN", "program": "our DFT code", "energy_above_hull_meV_per_atom": 33, "magnetic_order": "antiferromagnetic"}, "notes_on_the_results": {"notes": ["By Löwdin's projections, Cr's d orbitals hold 4.89 electrons, and dxy + dx²−y² − (dxz + dyz)/2 − dz² is +0.18, with z along the axis of Vzz. These counts move charge from anions to cations, so they compare only between sites with like neighbours, and to about 0.03 electron. A positive imbalance makes Vzz more positive, but uneven p orbitals, which aren't counted, often outweigh it.", "The gradient at Pd1 and Pd2 is what is left of large parts that cancel. In our repeats of gradients over 0.3 × 10²¹ V/m² that passed our other checks, our DFT code's and VASP's sizes differed by over a quarter at 3 of 36 sites of Pd and 12 of 55 of Pt.", "At Ni, Pd1 and Pd2, a coarser mesh of k-points may change the gradient by up to a quarter, or by 0.04 × 10²¹ V/m² where it is small."]}, "run_times": {"this_property": ["Our DFT code, r²SCAN single point with electric field gradients, 2 runs (18 atoms, spin-polarised): 60 s (324 k-points) and 1.8 min (768 k-points) on 16 vCPUs (AMD EPYC).", "Our DFT code, r²SCAN single point (18 atoms, 324 k-points, spin-polarised): 69 s on 16 vCPUs (AMD EPYC).", "Together these used 62 vCPU-minutes."]}}